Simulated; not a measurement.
{"formula": "TlCaSCl", "space_group": "R3m", "property": "spin–orbit splittings at the band edges", "method": {"name": "r²SCAN with spin–orbit coupling", "program": "dft", "known_error": "In our tests on 11 semiconductors with no atom heavier than tellurium, r²SCAN's split-off energies were typically 5% under the measured ones (in Carrier and Wei, arXiv:cond-mat/0403409), while its gaps are usually too narrow, and its spin splittings have had only one test against measurement (Sakano et al., arXiv:1205.3005)."}, "notes": ["The bands, and so the gap, were made self-consistent with spin–orbit coupling, with no atom moved.", "Coordinates of k are in the reciprocal axes of the conventional cell.", "The remaining notes are on the crystal's structure and ground state.", "Without spin–orbit coupling, the gap in r²SCAN+rVV10 of a halide of Tl or Pb is typically about 10% too narrow.", "With spin–orbit coupling a gap in r²SCAN+rVV10 is usually too narrow, so it needn't be nearer the real one than the gap without."], "structure": {"cell": {"a": 4.041, "c": 23.308}, "sites": [["Tl", "3a", 0, 0, 0], ["Ca", "3a", 0, 0, 0.1887], ["S", "3a", 0, 0, 0.5868], ["Cl", "3a", 0, 0, 0.7892]], "relaxed_in": "r²SCAN+rVV10", "starting_structure": "a calculated one from the Alexandria database"}, "values": {"r²SCAN_gap_without_the_coupling_eV": 2.87, "r²SCAN_gap_with_the_coupling_eV": 2.72, "valence_top_at": "zone-boundary point k = (0, 0, 1.5)", "conduction_bottom_at": "near k = (0.46, 0.08, 0.5)", "valence_spin_splitting_meV": 0, "valence_spin_splitting_coefficient_α_eV_Å": "under 0.05", "conduction_spin_splitting_meV": 140, "conduction_spin_splitting_coefficient_α_eV_Å": 0.52}, "ground_state": {"method": "r²SCAN+rVV10", "program": "dft", "energy_above_hull_meV_per_atom": 20, "magnetic_order": "none"}, "notes_on_the_results": {"notes": ["Without the coupling, neither edge is a threefold level that lies clear of the other bands, so no split-off energy is given.", "Spins at the valence edge: the band's two branches lie within 1 meV of each other. Near the zone-boundary point k = (0, 0, 1.5) they have no splitting that is linear in k, or one with a coefficient under 0.05 eV Å. The fit gives about 0.016, which is too small to be resolved here.", "Spins at the conduction edge: the band's two branches lie 138 meV apart. The edge lies 0.130 Å⁻¹ from the zone-boundary point k = (0.5, 0, 0.5), where time reversal makes them meet, and 30 meV lower than the band there. Near that point they part by 2αk, with a linear coefficient α of 0.52 eV Å along [0 1 0], 0.46 along [2 1 0], and next to nothing at right angles to both. The spins mix Rashba's pattern with Dresselhaus's. Their component along any one axis makes up at most 55% of their squared length, with each direction of k weighted by its splitting squared. Rashba's pattern makes up 50% of the spins' squared length, with the same weights."]}, "run_times": {"this_property": ["r²SCAN single point, 2 runs (4 atoms): 3 s (100 k-points) and 6 s (392 k-points) on 4 vCPUs (AMD EPYC).", "r²SCAN single point with band energies, 2 runs (4 atoms, 100 k-points): 4 s (bands at 27 k-points) and 5 s (bands at 68 k-points) on 4 vCPUs (AMD EPYC).", "r²SCAN+SOC single point with band energies (4 atoms, 100 k-points, with a search for the band edges over many further k-points): 26 s on 16 vCPUs (Intel Xeon).", "Together these used 8.1 vCPU-minutes."]}}